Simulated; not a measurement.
{"formula": "SrMg12", "space_group": "I4/mmm", "property": "electron–phonon coupling and superconductivity", "method": {"name": "Harmonic phonons and their coupling to the electrons by linear response in r²SCAN, without spin–orbit coupling, and then the isotropic Eliashberg equations, with an assumed μ* of 0.13, the conventional value (arXiv:cond-mat/9604124), which we take at the phonons' root mean square energy", "program": "dft", "known_error": "In our tests on 39 superconductors it gave 0.3 to 5.5 times the measured transition temperature, and typically 1.3 times, on 20 its λ was typically 1.5 times the value inferred from experiment, and a few metals that hardly superconduct, or don't, got transitions of up to 12 K."}, "notes": ["The mesh of phonons stands for a supercell 12 Å wide. The electrons' smearing of 0.4 eV, with which the phonons were calculated, can hide a weak charge-density wave. For the sums over the Fermi surface, the phonons and their coupling were interpolated onto a much denser mesh.", "A transition temperature of zero means that none was found down to 0.1 K."], "structure": {"cell": {"a": 10.445, "c": 5.934}, "sites": [["Sr", "2a", 0, 0, 0], ["Mg", "8f", 0.25, 0.25, 0.25], ["Mg", "8i", 0.3547, 0, 0], ["Mg", "8j", 0.2818, 0.5, 0]], "relaxed_in": "r²SCAN", "starting_structure": "a calculated one from the Alexandria database"}, "values": {"electron_phonon_coupling_lambda": 0.22, "lambda_by_the_element_that_moves": {"Sr": 0.02, "Mg": 0.2}, "three_lowest_branches_share_of_lambda_percent": 12, "most_strongly_coupled_share_of_the_zone_that_gives_half_of_lambda_percent": 47, "superconducting_temperature_K": 0.0, "superconducting_temperature_at_other_mu_star_K": {"0.10": 0, "0.16": 0}, "superconducting_temperature_anisotropic_K": 0.0, "sommerfeld_coefficient_with_phonon_enhancement_mJ_per_K2_per_mol_of_formula_units": 14, "states_of_both_spins_at_fermi_level_per_eV_per_atom": 0.37, "plasma_energy_eV": 4.4, "root_mean_square_fermi_speed_1e6_m_per_s": 0.71, "coupling_weighted_logarithmic_mean_phonon_energy_meV": 18, "coupling_weighted_root_mean_square_phonon_energy_meV": 21, "lambda_times_mean_square_phonon_energy_meV2": 100, "phonon_energy_below_which_half_of_lambda_lies_meV": 19, "highest_phonon_energy_meV": 42}, "ground_state": {"method": "r²SCAN", "program": "dft", "energy_above_hull_meV_per_atom": 6, "magnetic_order": "none"}, "notes_on_the_results": {"notes": ["With an eighth of the points on the mesh for the Fermi surface, λ comes out within 1%. The full mesh's density of states is within 3% of the converged one. The phonons' own mesh wasn't refined."]}, "run_times": {"this_property": ["r²SCAN single point, 2 runs (13 atoms): 9 s (32 k-points) and 26 s (320 k-points) on 4 vCPUs (Intel Xeon).", "r²SCAN relaxation (13 atoms, 160 k-points, 2 steps): 4 s on 16 vCPUs (AMD EPYC).", "r²SCAN DFPT electron–phonon coupling with its ground state, Boltzmann resistivity and Eliashberg equations (13 atoms, 6×6×6 k-mesh, 2×2×2 q-mesh, 14×14×14 fine k- and q-mesh): 20 min on 60 vCPUs (Intel Xeon).", "Together these used 20 vCPU-hours."]}}